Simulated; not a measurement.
{"pair": "Ca–Pb", "atomic_numbers": [20, 82], "series": ["Short-range repulsion between Ca and another atom", "Short-range repulsion between Pb and another atom"], "about": "The energy of two neutral atoms as they're pushed together, over that of the separate atoms in the same method. It sets how an ion scatters and slows in plasma etching, sputtering and implantation. Each value is that of the lowest electronic state found with the nuclei at rest. A real collision can be too fast to stay in that state, and can eject electrons, and in a solid the neighbours change the last few eV.", "method": "All-electron calculations in PySCF, spin-unrestricted, with scalar relativity (spin-free X2C), Gaussian nuclei, density fitting and no spin–orbit coupling. The basis is Dyall's uncontracted all-electron triple-zeta one, to which we added even-tempered diffuse functions, and d and f functions in its gaps. It has no counterpoise correction. Of the functionals, r²SCAN is the main one, and only ωB97M-V has a term for dispersion.", "search": "At each distance r²SCAN searched the spins and the numbers of filled σ, π, δ and φ orbitals, in the like double-zeta basis, with real orbitals and the symmetry C2v. It moved one electron at a time, tried the neighbouring distances' configurations and orbitals, and tried opposite spins on the two atoms. The other methods ranked up to twelve of its configurations within 2 eV of its lowest, in that basis. Its own lowest few and each of theirs were then run in the triple-zeta basis, where each method gives its lowest. They all start from r²SCAN's orbitals, so they can miss a state that it puts higher or lacks, as where Hartree–Fock would part the two spins further, or slide into another of the same symmetry. No solution's stability was tested, so one may be a saddle point, and too high. For each free atom, up to eight within 2 eV were run in every method. A d-block atom was also run from every high-spin filling of its s and d orbitals, and of their hybrids. Under about 100 eV, Hartree–Fock then made a like search of its own for the pair, and gives the lower of its two results. MP2 and CCSD(T) weren't run on that search's states.", "correlated_methods": "CCSD(T) is unrestricted MP2 in the triple-zeta basis, plus the difference between CCSD(T) and MP2 in the double-zeta one, without its highest empty orbitals. For the pair it's the lowest over the configurations that are lowest in r²SCAN, ωB97M-V or MP2. A run with an amplitude over 0.6 has broken down, and isn't counted, for the pair or for an atom. CCSD(T) also needs the same Hartree–Fock determinant in both bases. So under 100 eV it isn't given where a jump in the difference between their MP2 correlation energies suggests otherwise, as at about 0.2% of points. MP2 and CCSD(T) correlate the outer 30 of the 102 electrons, and are given only at distances where a gap still lies between those and the rest. In MP2 tests of four heavy pairs that freeze shallow shells, that raised the repulsion by up to 4% at 20 to 110 eV, and by up to 16% at a few eV.", "formulas": "ZBL, Kr–C and Molière aren't calculations of this pair. They're the general screened Coulomb formulas that simulators of sputtering and implantation use, with the last two on Firsov's screening length, as in SDTrimSP's manual (Mutzke et al., report IPP 2019-02).", "numerical_checks": "A sample of 89 pairs was searched again, about twice as widely. Atoms with open d shells are the hardest to search, and there is one such atom in 39 of those pairs, and two in 14. Of the sample's 1845 distances, the second search was over 0.05 eV lower at 5 (at worst by 0.08 eV, for Mg–La at 2.2 Å, or 4% of its energy of 2.11 eV), and the first at 4 (at worst by 0.12 eV, for Br–Zr at 2 Å, or 7.1% of its energy of -1.67 eV). At 24 test geometries of 12 pairs, a much finer grid, exact integrals on the same density, and dropping fewer nearly dependent functions each moved r²SCAN's repulsion by at most 0.004 eV, and at most 0.7%.", "lab_check": "This sort of pair hasn't been checked against measurements, which we have only for pairs of noble gases. Pairs of noble gases missed our check against 26 curves of 14 pairs, which were fitted to the scattering of fast beams between 1954 and 1974, and mostly come from one review (Leonas, Sov. Phys. Usp. 15, 266 (1973)). At the middles of those curves, from 0.4 to 78 eV, r²SCAN's closest approach is off by a mean 5.4% (the mark was 5%, the signed mean is +3.7% and the worst 13%), CCSD(T)'s by 5.4% and the ZBL formula's by 9.7%. In its changes between pairs, of a mean 0.61 Å, r²SCAN is off by 21% (the mark was a third), with the right sign in 219 of the 222 over 0.1 Å.", "doubts": ["All the methods lack spin–orbit coupling, which is strong in Pb. In rough tests of six pairs with W, Pt, Pb or Bi (smeared r²SCAN without spin, in the double-zeta basis), it raised the repulsion by 8 to 48% at 2 to 5 eV, and moved it by up to 5% near 35 eV, and by at most 0.6% over 200 eV. So the last few eV are probably too low, and the free atom's spin needn't be the real one's."], "free_atoms_in_r²SCAN": {"Ca": {"spin": 0, "highest_filled_level_eV": -3.83}, "Pb": {"spin": 2, "highest_filled_level_eV": -4.2}}, "energies_eV": [{"distance_Å": 0.3, "r²SCAN": 9347.5, "LDA": 9326.0, "PBE0": 9343.2, "ωB97M-V": 9348.3, "Hartree–Fock": 9361.7, "ZBL": 9972.5, "Kr–C": 9179.6, "Molière": 9809.3}, {"distance_Å": 0.35, "r²SCAN": 6292.7, "LDA": 6273.8, "PBE0": 6289.3, "ωB97M-V": 6293.7, "Hartree–Fock": 6306.9, "ZBL": 6676.8, "Kr–C": 6115.9, "Molière": 6844.7}, {"distance_Å": 0.4, "r²SCAN": 4344.5, "LDA": 4329.1, "PBE0": 4342.2, "ωB97M-V": 4345.9, "Hartree–Fock": 4357.2, "ZBL": 4627.1, "Kr–C": 4208.6, "Molière": 4923.6}, {"distance_Å": 0.45, "r²SCAN": 3081.2, "LDA": 3068.3, "PBE0": 3079.5, "ωB97M-V": 3082.7, "Hartree–Fock": 3092.1, "MP2": 3084.0, "CCSD(T)": 3085.7, "ZBL": 3296.2, "Kr–C": 2972.8, "Molière": 3619.0}, {"distance_Å": 0.5, "r²SCAN": 2251.1, "LDA": 2239.8, "PBE0": 2249.9, "ωB97M-V": 2252.9, "Hartree–Fock": 2261.7, "MP2": 2254.0, "CCSD(T)": 2255.6, "ZBL": 2401.4, "Kr–C": 2145.9, "Molière": 2702.6}, {"distance_Å": 0.6, "r²SCAN": 1281.8, "LDA": 1272.5, "PBE0": 1281.0, "ωB97M-V": 1283.3, "Hartree–Fock": 1290.8, "MP2": 1284.8, "CCSD(T)": 1286.1, "ZBL": 1343.0, "Kr–C": 1177.7, "Molière": 1558.8}, {"distance_Å": 0.7, "r²SCAN": 752.0, "LDA": 745.0, "PBE0": 751.4, "ωB97M-V": 753.4, "Hartree–Fock": 759.3, "MP2": 754.4, "CCSD(T)": 755.4, "ZBL": 791.6, "Kr–C": 681.5, "Molière": 927.5}, {"distance_Å": 0.8, "r²SCAN": 458.3, "LDA": 452.9, "PBE0": 458.0, "ωB97M-V": 459.7, "Hartree–Fock": 464.8, "MP2": 460.1, "CCSD(T)": 461.1, "ZBL": 485.1, "Kr–C": 409.9, "Molière": 563.9}, {"distance_Å": 0.9, "r²SCAN": 292.1, "LDA": 287.8, "PBE0": 292.0, "ωB97M-V": 293.3, "Hartree–Fock": 298.1, "MP2": 293.5, "CCSD(T)": 294.4, "ZBL": 306.6, "Kr–C": 253.6, "Molière": 348.4}, {"distance_Å": 1.0, "r²SCAN": 192.7, "LDA": 189.2, "PBE0": 192.7, "ωB97M-V": 193.9, "Hartree–Fock": 198.5, "MP2": 193.7, "CCSD(T)": 194.7, "ZBL": 198.7, "Kr–C": 160.3, "Molière": 218.0}, {"distance_Å": 1.1, "r²SCAN": 130.2, "LDA": 127.0, "PBE0": 130.3, "ωB97M-V": 131.2, "Hartree–Fock": 135.8, "MP2": 130.9, "CCSD(T)": 131.9, "ZBL": 131.7, "Kr–C": 102.9, "Molière": 137.8}, {"distance_Å": 1.2, "r²SCAN": 89.13, "LDA": 86.36, "PBE0": 89.32, "ωB97M-V": 90.05, "Hartree–Fock": 94.55, "MP2": 89.81, "CCSD(T)": 90.84, "ZBL": 88.98, "Kr–C": 66.86, "Molière": 87.8}, {"distance_Å": 1.3, "r²SCAN": 61.39, "LDA": 58.99, "PBE0": 61.68, "ωB97M-V": 62.3, "Hartree–Fock": 66.56, "MP2": 62.11, "CCSD(T)": 63.08, "ZBL": 61.21, "Kr–C": 43.86, "Molière": 56.34}, {"distance_Å": 1.4, "r²SCAN": 42.39, "LDA": 40.32, "PBE0": 42.75, "ωB97M-V": 43.25, "Hartree–Fock": 47.22, "MP2": 43.16, "CCSD(T)": 44.0, "ZBL": 42.8, "Kr–C": 28.99, "Molière": 36.37}, {"distance_Å": 1.5, "r²SCAN": 29.3, "LDA": 27.51, "PBE0": 29.69, "ωB97M-V": 30.1, "Hartree–Fock": 33.74, "MP2": 30.1, "CCSD(T)": 30.82, "ZBL": 30.37, "Kr–C": 19.28, "Molière": 23.6}, {"distance_Å": 1.6, "r²SCAN": 20.25, "LDA": 18.7, "PBE0": 20.67, "ωB97M-V": 21.01, "Hartree–Fock": 24.2, "MP2": 21.07, "CCSD(T)": 21.68, "ZBL": 21.85, "Kr–C": 12.89, "Molière": 15.38}, {"distance_Å": 1.8, "r²SCAN": 9.634, "LDA": 8.441, "PBE0": 10.07, "ωB97M-V": 10.34, "Hartree–Fock": 12.73, "MP2": 10.47, "CCSD(T)": 10.92, "ZBL": 11.71, "Kr–C": 5.833, "Molière": 6.608}, {"distance_Å": 2.0, "r²SCAN": 4.418, "LDA": 3.607, "PBE0": 4.848, "ωB97M-V": 5.207, "Hartree–Fock": 6.857, "MP2": 5.258, "CCSD(T)": 5.562, "ZBL": 6.532, "Kr–C": 2.675, "Molière": 2.874}, {"distance_Å": 2.2, "r²SCAN": 1.599, "LDA": 0.997, "PBE0": 2.037, "ωB97M-V": 2.417, "Hartree–Fock": 3.209, "MP2": 2.417, "CCSD(T)": 2.514, "ZBL": 3.756, "Kr–C": 1.239, "Molière": 1.263}, {"distance_Å": 2.4, "r²SCAN": -0.154, "LDA": -0.59, "PBE0": 0.19, "ωB97M-V": 0.569, "Hartree–Fock": 1.059, "MP2": 0.556, "CCSD(T)": 0.628, "ZBL": 2.211, "Kr–C": 0.579, "Molière": 0.56}, {"distance_Å": 2.6, "r²SCAN": -1.097, "LDA": -1.421, "PBE0": -0.763, "ωB97M-V": -0.381, "Hartree–Fock": -0.108, "MP2": -0.404, "CCSD(T)": -0.357, "ZBL": 1.325, "Kr–C": 0.272, "Molière": 0.25}], "closest_approach": {"about": "The turning point of a head-on collision with that energy in the centre-of-mass frame, by interpolating each method's energies.", "values": [{"energy_eV": 1, "distance_Å": {"r²SCAN": 2.257, "LDA": 2.2, "PBE0": 2.298, "ωB97M-V": 2.342, "Hartree–Fock": 2.407, "MP2": 2.341, "CCSD(T)": 2.351, "ZBL": 2.712, "Kr–C": 2.256, "Molière": 2.257}, "formulas'_errors_in_%_of_r²SCAN's_distance": {"ZBL": 20.2, "Kr–C": 0.0, "Molière": 0.0}, "of_the_methods_but_Hartree–Fock": {"spread_in_%_of_r²SCAN's_distance": 6.7, "against_ZBL": "all stop the atoms closer together"}}, {"energy_eV": 3, "distance_Å": {"r²SCAN": 2.087, "LDA": 2.037, "PBE0": 2.121, "ωB97M-V": 2.151, "Hartree–Fock": 2.215, "MP2": 2.152, "CCSD(T)": 2.161, "ZBL": 2.284, "Kr–C": 1.97, "Molière": 1.99}, "formulas'_errors_in_%_of_r²SCAN's_distance": {"ZBL": 9.4, "Kr–C": -5.6, "Molière": -4.7}, "of_the_methods_but_Hartree–Fock": {"spread_in_%_of_r²SCAN's_distance": 5.9, "against_ZBL": "all stop the atoms closer together"}}, {"energy_eV": 10, "distance_Å": {"r²SCAN": 1.79, "LDA": 1.758, "PBE0": 1.802, "ωB97M-V": 1.81, "Hartree–Fock": 1.88, "MP2": 1.814, "CCSD(T)": 1.826, "ZBL": 1.853, "Kr–C": 1.664, "Molière": 1.702}, "formulas'_errors_in_%_of_r²SCAN's_distance": {"ZBL": 3.5, "Kr–C": -7.1, "Molière": -4.9}, "of_the_methods_but_Hartree–Fock": {"spread_in_%_of_r²SCAN's_distance": 3.8, "against_ZBL": "all stop the atoms closer together"}}, {"energy_eV": 30, "distance_Å": {"r²SCAN": 1.494, "LDA": 1.477, "PBE0": 1.497, "ωB97M-V": 1.501, "Hartree–Fock": 1.535, "MP2": 1.501, "CCSD(T)": 1.508, "ZBL": 1.504, "Kr–C": 1.392, "Molière": 1.444}, "formulas'_errors_in_%_of_r²SCAN's_distance": {"ZBL": 0.7, "Kr–C": -6.8, "Molière": -3.3}, "of_the_methods_but_Hartree–Fock": {"spread_in_%_of_r²SCAN's_distance": 2.0, "against_ZBL": "they disagree on the sign"}}, {"energy_eV": 100, "distance_Å": {"r²SCAN": 1.169, "LDA": 1.162, "PBE0": 1.17, "ωB97M-V": 1.172, "Hartree–Fock": 1.184, "MP2": 1.171, "CCSD(T)": 1.174, "ZBL": 1.17, "Kr–C": 1.107, "Molière": 1.171}, "formulas'_errors_in_%_of_r²SCAN's_distance": {"ZBL": 0.0, "Kr–C": -5.4, "Molière": 0.1}, "of_the_methods_but_Hartree–Fock": {"spread_in_%_of_r²SCAN's_distance": 1.0, "against_ZBL": "they disagree on the sign"}}, {"energy_eV": 300, "distance_Å": {"r²SCAN": 0.894, "LDA": 0.891, "PBE0": 0.894, "ωB97M-V": 0.895, "Hartree–Fock": 0.898, "MP2": 0.895, "CCSD(T)": 0.896, "ZBL": 0.905, "Kr–C": 0.864, "Molière": 0.932}, "formulas'_errors_in_%_of_r²SCAN's_distance": {"ZBL": 1.2, "Kr–C": -3.3, "Molière": 4.2}, "of_the_methods_but_Hartree–Fock": {"spread_in_%_of_r²SCAN's_distance": 0.6, "against_ZBL": "all stop the atoms closer together"}}, {"energy_eV": 1000, "distance_Å": {"r²SCAN": 0.646, "LDA": 0.644, "PBE0": 0.646, "ωB97M-V": 0.646, "Hartree–Fock": 0.647, "MP2": 0.646, "CCSD(T)": 0.646, "ZBL": 0.655, "Kr–C": 0.629, "Molière": 0.685}, "formulas'_errors_in_%_of_r²SCAN's_distance": {"ZBL": 1.4, "Kr–C": -2.6, "Molière": 6.1}, "of_the_methods_but_Hartree–Fock": {"spread_in_%_of_r²SCAN's_distance": 0.3, "against_ZBL": "all stop the atoms closer together"}}, {"energy_eV": 3000, "distance_Å": {"r²SCAN": 0.4541, "LDA": 0.4534, "PBE0": 0.454, "ωB97M-V": 0.4542, "Hartree–Fock": 0.4547, "MP2": 0.4542, "CCSD(T)": 0.4543, "ZBL": 0.4645, "Kr–C": 0.4486, "Molière": 0.4819}, "formulas'_errors_in_%_of_r²SCAN's_distance": {"ZBL": 2.3, "Kr–C": -1.2, "Molière": 6.1}, "of_the_methods_but_Hartree–Fock": {"spread_in_%_of_r²SCAN's_distance": 0.2, "against_ZBL": "all stop the atoms closer together"}}]}, "momentum_transfer_cross_section": {"about": "The classical scattering integral of 1 − cos θ over the impact area, at that energy in the centre-of-mass frame, by our own quadrature. A calculated curve counts only where it's positive, so the pair's attraction is left out. The nuclear stopping is the energy that the moving atom loses to one at rest, integrated over the impact area, and so is that area times half its loss in a head-on collision. It's for the elements' mean masses, and leaves out electronic stopping.", "values": [{"energy_eV": 100, "area_Å²": {"r²SCAN": 5.04, "LDA": 4.96, "PBE0": 5.04, "ωB97M-V": 5.06, "Hartree–Fock": 5.21, "MP2": 5.05, "CCSD(T)": 5.09, "ZBL": 5.0, "Kr–C": 4.43, "Molière": 4.89}, "formulas'_errors_in_%_of_r²SCAN's_area": {"ZBL": -0.9, "Kr–C": -12.2, "Molière": -3.0}, "nuclear_stopping": {"Ca on Pb": {"energy_in_the_laboratory_eV": 119, "eV_Å²": {"r²SCAN": 163.0, "ZBL": 162.0}}, "Pb on Ca": {"energy_in_the_laboratory_eV": 617, "eV_Å²": {"r²SCAN": 845.0, "ZBL": 837.0}}}}, {"energy_eV": 300, "area_Å²": {"r²SCAN": 3.03, "LDA": 3.01, "PBE0": 3.03, "ωB97M-V": 3.04, "Hartree–Fock": 3.08, "MP2": 3.04, "CCSD(T)": 3.05, "ZBL": 3.06, "Kr–C": 2.78, "Molière": 3.19}, "formulas'_errors_in_%_of_r²SCAN's_area": {"ZBL": 0.8, "Kr–C": -8.3, "Molière": 5.1}, "nuclear_stopping": {"Ca on Pb": {"energy_in_the_laboratory_eV": 358, "eV_Å²": {"r²SCAN": 295.0, "ZBL": 297.0}}, "Pb on Ca": {"energy_in_the_laboratory_eV": 1851, "eV_Å²": {"r²SCAN": 1530.0, "ZBL": 1540.0}}}}, {"energy_eV": 1000, "area_Å²": {"r²SCAN": 1.62, "LDA": 1.61, "PBE0": 1.61, "ωB97M-V": 1.62, "Hartree–Fock": 1.62, "MP2": 1.62, "CCSD(T)": 1.62, "ZBL": 1.66, "Kr–C": 1.53, "Molière": 1.81}, "formulas'_errors_in_%_of_r²SCAN's_area": {"ZBL": 2.8, "Kr–C": -5.3, "Molière": 12.0}, "nuclear_stopping": {"Ca on Pb": {"energy_in_the_laboratory_eV": 1193, "eV_Å²": {"r²SCAN": 524.0, "ZBL": 538.0}}, "Pb on Ca": {"energy_in_the_laboratory_eV": 6170, "eV_Å²": {"r²SCAN": 2710.0, "ZBL": 2780.0}}}}, {"energy_eV": 3000, "area_Å²": {"r²SCAN": 0.84, "LDA": 0.837, "PBE0": 0.84, "ωB97M-V": 0.841, "Hartree–Fock": 0.843, "MP2": 0.841, "CCSD(T)": 0.841, "ZBL": 0.872, "Kr–C": 0.81, "Molière": 0.954}, "formulas'_errors_in_%_of_r²SCAN's_area": {"ZBL": 3.8, "Kr–C": -3.6, "Molière": 13.5}, "nuclear_stopping": {"Ca on Pb": {"energy_in_the_laboratory_eV": 3580, "eV_Å²": {"r²SCAN": 817.0, "ZBL": 848.0}}, "Pb on Ca": {"energy_in_the_laboratory_eV": 18510, "eV_Å²": {"r²SCAN": 4220.0, "ZBL": 4380.0}}}}]}, "electronic_states": {"about": "In r²SCAN. The screening is the energy as a share of the bare nuclei's repulsion. The spin is the excess of electrons with one spin over those with the other, or 2S. Where S² is well over S(S + 1), the determinant mixes several spin states, and its spin needn't be the true ground state's. Other methods' spins are given where their lowest configuration's differs. A dipole is positive if the second atom's end is. The next configuration's energy is over the lowest's, and is given only where one that was run lies within 1 eV. It has to differ in its numbers of σ, π, δ or φ electrons, or of doubly filled orbitals.", "values": [{"distance_Å": 0.3, "screening": 0.119, "electrons": "36 σ, 42 π, 20 δ, 4 φ", "spin": 2, "S²": 2.01, "highest_filled_level_eV": -4.77, "dipole_D": 2.99, "starts_tried": 9}, {"distance_Å": 0.35, "screening": 0.0933, "electrons": "36 σ, 42 π, 20 δ, 4 φ", "spin": 2, "S²": 2.01, "highest_filled_level_eV": -4.58, "dipole_D": 3.22, "starts_tried": 11}, {"distance_Å": 0.4, "screening": 0.0736, "electrons": "36 σ, 42 π, 20 δ, 4 φ", "spin": 2, "S²": 2.01, "highest_filled_level_eV": -3.3, "dipole_D": 0.02, "starts_tried": 11}, {"distance_Å": 0.45, "screening": 0.0587, "electrons": "36 σ, 42 π, 20 δ, 4 φ", "spin": 2, "S²": 2.01, "highest_filled_level_eV": -2.95, "dipole_D": -1.93, "next_configuration_eV": 0.99, "starts_tried": 22}, {"distance_Å": 0.5, "screening": 0.0477, "electrons": "36 σ, 42 π, 20 δ, 4 φ", "spin": 2, "S²": 2.02, "highest_filled_level_eV": -2.99, "dipole_D": -2.4, "starts_tried": 22}, {"distance_Å": 0.6, "screening": 0.0326, "electrons": "38 σ, 41 π, 19 δ, 4 φ", "spin": 2, "S²": 2.01, "highest_filled_level_eV": -3.33, "dipole_D": -4.42, "spin_in_other_methods": {"Hartree–Fock": 4}, "next_configuration_eV": 0.36, "starts_tried": 23}, {"distance_Å": 0.7, "screening": 0.0223, "electrons": "38 σ, 42 π, 18 δ, 4 φ", "spin": 4, "S²": 6.01, "highest_filled_level_eV": -3.76, "dipole_D": -2.5, "starts_tried": 21}, {"distance_Å": 0.8, "screening": 0.0155, "electrons": "38 σ, 42 π, 18 δ, 4 φ", "spin": 4, "S²": 6.01, "highest_filled_level_eV": -2.78, "dipole_D": -1.68, "next_configuration_eV": 0.77, "starts_tried": 23}, {"distance_Å": 0.9, "screening": 0.0111, "electrons": "38 σ, 43 π, 17 δ, 4 φ", "spin": 2, "S²": 2.01, "highest_filled_level_eV": -3.49, "dipole_D": -2.89, "next_configuration_eV": 0.4, "starts_tried": 18}, {"distance_Å": 1.0, "screening": 0.00816, "electrons": "38 σ, 43 π, 17 δ, 4 φ", "spin": 2, "S²": 2.01, "highest_filled_level_eV": -3.48, "dipole_D": -3.61, "spin_in_other_methods": {"ωB97M-V": 0, "MP2": 0, "CCSD(T)": 0}, "next_configuration_eV": 0.27, "starts_tried": 17}, {"distance_Å": 1.1, "screening": 0.00607, "electrons": "38 σ, 44 π, 16 δ, 4 φ", "spin": 0, "S²": 0.0, "highest_filled_level_eV": -4.2, "dipole_D": -6.2, "next_configuration_eV": 0.11, "starts_tried": 17}, {"distance_Å": 1.2, "screening": 0.00453, "electrons": "38 σ, 44 π, 16 δ, 4 φ", "spin": 0, "S²": 0.0, "highest_filled_level_eV": -4.0, "dipole_D": -7.08, "next_configuration_eV": 0.43, "starts_tried": 15}, {"distance_Å": 1.3, "screening": 0.00338, "electrons": "38 σ, 44 π, 16 δ, 4 φ", "spin": 0, "S²": 0.0, "highest_filled_level_eV": -3.79, "dipole_D": -7.59, "next_configuration_eV": 0.67, "starts_tried": 15}, {"distance_Å": 1.4, "screening": 0.00251, "electrons": "38 σ, 44 π, 16 δ, 4 φ", "spin": 0, "S²": 0.0, "highest_filled_level_eV": -3.62, "dipole_D": -7.79, "next_configuration_eV": 0.71, "starts_tried": 15}, {"distance_Å": 1.5, "screening": 0.00186, "electrons": "38 σ, 44 π, 16 δ, 4 φ", "spin": 0, "S²": 0.0, "highest_filled_level_eV": -3.47, "dipole_D": -7.83, "spin_in_other_methods": {"Hartree–Fock": 2}, "next_configuration_eV": 0.64, "starts_tried": 15}, {"distance_Å": 1.6, "screening": 0.00137, "electrons": "38 σ, 44 π, 16 δ, 4 φ", "spin": 0, "S²": 0.0, "highest_filled_level_eV": -3.36, "dipole_D": -7.83, "spin_in_other_methods": {"Hartree–Fock": 2}, "next_configuration_eV": 0.53, "starts_tried": 15}, {"distance_Å": 1.8, "screening": 0.000734, "electrons": "38 σ, 44 π, 16 δ, 4 φ", "spin": 0, "S²": 0.0, "highest_filled_level_eV": -3.18, "dipole_D": -7.9, "spin_in_other_methods": {"Hartree–Fock": 2}, "next_configuration_eV": 0.27, "starts_tried": 18}, {"distance_Å": 2.0, "screening": 0.000374, "electrons": "39 σ, 43 π, 16 δ, 4 φ", "spin": 2, "S²": 2.01, "highest_filled_level_eV": -3.68, "dipole_D": -3.17, "spin_in_other_methods": {"ωB97M-V": 0}, "next_configuration_eV": 0.14, "starts_tried": 21}, {"distance_Å": 2.2, "screening": 0.000149, "electrons": "39 σ, 43 π, 16 δ, 4 φ", "spin": 2, "S²": 2.01, "highest_filled_level_eV": -3.3, "dipole_D": -4.62, "next_configuration_eV": 0.09, "starts_tried": 19}, {"distance_Å": 2.4, "screening": -1.56e-05, "electrons": "40 σ, 42 π, 16 δ, 4 φ", "spin": 2, "S²": 2.44, "highest_filled_level_eV": -3.76, "dipole_D": -2.39, "next_configuration_eV": 0.38, "starts_tried": 19}, {"distance_Å": 2.6, "screening": -0.000121, "electrons": "40 σ, 42 π, 16 δ, 4 φ", "spin": 2, "S²": 2.44, "highest_filled_level_eV": -3.89, "dipole_D": -2.92, "next_configuration_eV": 0.48, "starts_tried": 18}]}, "convergence_with_the_basis": [{"distance_Å": 0.45, "r²SCAN_eV": {"double_zeta": 3120.2, "triple_zeta": 3081.2, "quadruple_zeta": 3077.4}, "triple_over_quadruple_in_%": 0.1}, {"distance_Å": 0.9, "r²SCAN_eV": {"double_zeta": 301.6, "triple_zeta": 292.1, "quadruple_zeta": 291.1}, "triple_over_quadruple_in_%": 0.3}, {"distance_Å": 1.5, "r²SCAN_eV": {"double_zeta": 30.18, "triple_zeta": 29.3, "quadruple_zeta": 29.15}, "triple_over_quadruple_in_%": 0.5}, {"distance_Å": 2.0, "r²SCAN_eV": {"double_zeta": 4.627, "triple_zeta": 4.418, "quadruple_zeta": 4.37}, "triple_over_quadruple_in_%": 1.1}], "against_VASP": {"about": "How close VASP's PAW files can come. These are other runs than those above: r²SCAN without spin and with Fermi smearing of 0.3 eV, for the pair and its atoms, so that both codes treat spin and occupations alike. The values are free energies. VASP had its PBE-made files, a cubic box of 11 Å and the stated cutoff. Its error is against PySCF with all electrons, and includes those of its frozen cores, its overlapping spheres, its cutoff and its box, and that of PySCF's basis. The box's reached 3.5% in tests with Cs, at 3 eV. VASP's error is given as a percentage only where the all-electron repulsion is over 3 eV. A null is a run that didn't converge or finish, as VASP's may not where its spheres overlap far.", "values": [{"distance_Å": 1.0, "all_electrons_eV": 192.3, "VASP_eV": {"Ca_pv and Pb at 400 eV": 33.83, "Ca_sv and Pb_d at 400 eV": 133.1, "Ca_sv_GW and Pb_sv_GW at 900 eV": 223.7}, "error_in_%": {"Ca_pv and Pb at 400 eV": -82.4, "Ca_sv and Pb_d at 400 eV": -30.8, "Ca_sv_GW and Pb_sv_GW at 900 eV": 16.3}}, {"distance_Å": 1.1, "all_electrons_eV": 129.8, "VASP_eV": {"Ca_pv and Pb at 400 eV": 21.72, "Ca_sv and Pb_d at 400 eV": 92.79, "Ca_sv_GW and Pb_sv_GW at 900 eV": 146.3}, "error_in_%": {"Ca_pv and Pb at 400 eV": -83.3, "Ca_sv and Pb_d at 400 eV": -28.5, "Ca_sv_GW and Pb_sv_GW at 900 eV": 12.7}}, {"distance_Å": 1.2, "all_electrons_eV": 88.92, "VASP_eV": {"Ca_pv and Pb at 400 eV": 15.07, "Ca_sv and Pb_d at 400 eV": 68.64, "Ca_sv_GW and Pb_sv_GW at 900 eV": 96.21}, "error_in_%": {"Ca_pv and Pb at 400 eV": -83.0, "Ca_sv and Pb_d at 400 eV": -22.8, "Ca_sv_GW and Pb_sv_GW at 900 eV": 8.2}}, {"distance_Å": 1.3, "all_electrons_eV": 61.31, "VASP_eV": {"Ca_pv and Pb at 400 eV": 11.75, "Ca_sv and Pb_d at 400 eV": 51.31, "Ca_sv_GW and Pb_sv_GW at 900 eV": 64.11}, "error_in_%": {"Ca_pv and Pb at 400 eV": -80.8, "Ca_sv and Pb_d at 400 eV": -16.3, "Ca_sv_GW and Pb_sv_GW at 900 eV": 4.6}}, {"distance_Å": 1.4, "all_electrons_eV": 42.33, "VASP_eV": {"Ca_pv and Pb at 400 eV": 10.16, "Ca_sv and Pb_d at 400 eV": 38.02, "Ca_sv_GW and Pb_sv_GW at 900 eV": 43.35}, "error_in_%": {"Ca_pv and Pb at 400 eV": -76.0, "Ca_sv and Pb_d at 400 eV": -10.2, "Ca_sv_GW and Pb_sv_GW at 900 eV": 2.4}}, {"distance_Å": 1.5, "all_electrons_eV": 29.22, "VASP_eV": {"Ca_pv and Pb at 400 eV": 9.262, "Ca_sv and Pb_d at 400 eV": 27.69, "Ca_sv_GW and Pb_sv_GW at 900 eV": 29.56}, "error_in_%": {"Ca_pv and Pb at 400 eV": -68.3, "Ca_sv and Pb_d at 400 eV": -5.3, "Ca_sv_GW and Pb_sv_GW at 900 eV": 1.1}}, {"distance_Å": 1.6, "all_electrons_eV": 20.14, "VASP_eV": {"Ca_pv and Pb at 400 eV": 8.436, "Ca_sv and Pb_d at 400 eV": 19.75, "Ca_sv_GW and Pb_sv_GW at 900 eV": 20.23}, "error_in_%": {"Ca_pv and Pb at 400 eV": -58.1, "Ca_sv and Pb_d at 400 eV": -1.9, "Ca_sv_GW and Pb_sv_GW at 900 eV": 0.4}}, {"distance_Å": 1.8, "all_electrons_eV": 9.42, "VASP_eV": {"Ca_pv and Pb at 400 eV": 6.203, "Ca_sv and Pb_d at 400 eV": 9.585, "Ca_sv_GW and Pb_sv_GW at 900 eV": 9.431}, "error_in_%": {"Ca_pv and Pb at 400 eV": -34.2, "Ca_sv and Pb_d at 400 eV": 1.7, "Ca_sv_GW and Pb_sv_GW at 900 eV": 0.1}}, {"distance_Å": 2.0, "all_electrons_eV": 4.133, "VASP_eV": {"Ca_pv and Pb at 400 eV": 3.623, "Ca_sv and Pb_d at 400 eV": 4.314, "Ca_sv_GW and Pb_sv_GW at 900 eV": 4.143}, "error_in_%": {"Ca_pv and Pb at 400 eV": -12.3, "Ca_sv and Pb_d at 400 eV": 4.4, "Ca_sv_GW and Pb_sv_GW at 900 eV": 0.2}}, {"distance_Å": 2.2, "all_electrons_eV": 1.402, "VASP_eV": {"Ca_pv and Pb at 400 eV": 1.504, "Ca_sv and Pb_d at 400 eV": 1.521, "Ca_sv_GW and Pb_sv_GW at 900 eV": 1.422}}]}, "run_times": ["a free atom's levels in PySCF, in r²SCAN and then Hartree–Fock, to choose its frozen core, 2 runs (1 atoms): 3 to 9 s each on 16 vCPUs (AMD EPYC).", "all-electron runs of a free atom in PySCF: a search of its configurations in r²SCAN, and then LDA, PBE0, ωB97M-V, Hartree–Fock, MP2 and CCSD(T), 2 runs (1 atoms): 25 to 93 s each on 16 vCPUs (AMD EPYC).", "all-electron runs of the pair at each distance in PySCF: a search of its configurations in r²SCAN, and then LDA, PBE0, ωB97M-V, Hartree–Fock, MP2 and CCSD(T) (2 atoms): 5,427 s on 32 vCPUs (AMD EPYC).", "a search of the pair's configurations, in all-electron Hartree–Fock in PySCF (2 atoms): 3,478 s on 32 vCPUs (Intel Xeon).", "all-electron r²SCAN single points without spin in PySCF, of the pair and its atoms (2 atoms): 211 s on 16 vCPUs (AMD EPYC)."]}